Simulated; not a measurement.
{"material": "amorphous SiO₂/largely crystalline HfO₂ with an oxide layer of 75% Al and 25% Ba", "family": "dipole layers between amorphous silica and largely crystalline hafnia", "design": {"dopant": "Ba", "codopant": "Al", "share": 75}, "added_cations_1e14_per_cm2": {"Al": 5.44, "Ba": 1.81}, "method": "Learned potentials made this structure. NEP89 quenched the two films, and PET-MAD relaxed them, and then, with every mass set to 25 u, melted the middle of the stack at 5000 K, held it at 3200 K for 4.5 ps, cooled it to 1400 K in 9 ps and then to 100 K, and relaxed it. r²SCAN at 500 eV (PAW, Γ point, dipole correction) then relaxed it for up to 12 steps, towards 0.12 eV/Å. Atoms tagged 0 stayed where the potentials put them, and those tagged 2 moved as one body. The undoped stacks' and crystalline oxides' values were calculated beforehand in the DFT code, with the same PAW files. A threshold shift is the vacuum step of a blank, which is the same stack with a layer of HfO₂, less this stack's.", "check_against_measurements": "This method missed its check: for six elements, differences between mean shifts were 0.32 V off, where 0.25 was allowed and predicting no change gives 0.44. That supports a large change's direction, and not its size. The other quantities are unchecked. Measured with Al alone, in other stacks: +40 mV for each 10¹⁴/cm² (Suarez-Segovia et al., IEEE Electron Device Letters), and +0.12 V for 0.56 nm of its oxide (Zheng et al., IEEE Transactions on Electron Devices, 2022). No measured shift was compared for Ba.", "limits": "There is no silicon channel, gate metal or fixed charge, and the layer was put at the interface by hand. The potentials have no explicit long-range electrostatics. PET-MAD's energies favour large dipoles more than r²SCAN's do, so it probably exaggerates differences between layers. The slab's free faces can set its gap. The melt's height is fixed by an assumed volume for each oxide, which the added thickness mostly repeats.", "note": "This is one small glass. Its step scatters from glass to glass by 0.6 to 1.2 V, depending on the layer, so only the mean of many is a prediction. A state's shares are as the DFT code divides it among the atoms, and another division would give other shares.", "zero_of_the_shifts": "The blank only adds HfO₂ to HfO₂, which should shift nothing, yet its vacuum step lies 0.26 ± 0.05 V from that of the stack with no layer, for an unknown cause. So the zero of these shifts is unsure by about that much, and those from the blank were mostly more negative than the measured ones.", "threshold_shift_of_all_cells_V": {"mean": -0.43, "standard_error": 0.08, "cells": 127, "mean_from_the_stack_with_no_layer": -0.165}, "r2SCAN": {"vacuum_step_hafnia_less_silica_eV": -0.838, "slab_gap_eV": 3.711, "highest_filled_state_shares": {"O": 0.95, "Si": 0.0, "Hf": 0.05, "Al": 0.0, "Ba": 0.0}, "lowest_empty_state_shares": {"O": 0.4, "Si": 0.0, "Hf": 0.59, "Al": 0.0, "Ba": 0.0}, "threshold_shift_V": -0.687, "largest_force_left_eV_per_angstrom": 0.111, "dopants": {"Al": {"effective_coordination_number": 4.11, "oxygen_bond_angstrom": 1.776, "share_of_its_oxygens_on_Si": 0.4, "share_of_its_oxygens_on_Hf": 0.65}, "Ba": {"effective_coordination_number": 7.59, "oxygen_bond_angstrom": 2.912, "share_of_its_oxygens_on_Si": 0.71, "share_of_its_oxygens_on_Hf": 0.41}}, "Si_O_Si_bridges": 40, "oxygens_on_one_Si": 16, "O_O_bonds": 0}, "structure_from_the_learned_potentials": {"cell_angstrom": [10.5, 10.5, 29.0], "elements": "O Si Si O O O Si O O O O Si O Si Si O Si Si O O O Si Si O O O O O O O O O Si O O O Si Si O O O Si O O O O Si O Si O Si O O O O Si O O Si Si O O Si Si O O Si O Si O O O Hf O O Hf O O Hf O O O Hf Hf Hf O O Hf O O Hf O O Hf O O O Hf O O O O O O Hf Hf O O O O O O O O O O O Hf Hf O O O O O O Hf Hf O O Hf O O Hf Hf Hf O O O O Hf O Hf Hf Hf Al Al O Al Al O Ba Al O O O O O O O Al O Ba O", "tags": "1101111001111010111110111011011110010100000000110000011001111100100100001221221122211221221112221111111221112112122212211121221222112222211112211111111111111111111", "positions_angstrom": [[1.484, 2.523, 9.725], [1.702, 8.04, 9.536], [0.545, 3.571, 8.984], [2.729, 3.645, 11.904], [0.045, 4.651, 10.13], [6.246, 1.742, 10.292], [1.549, 0.775, 16.442], [4.433, 6.752, 5.397], [5.133, 9.379, 5.893], [9.136, 0.737, 12.943], [4.874, 5.513, 9.637], [10.127, 6.108, 10.753], [5.652, 3.499, 12.254], [8.955, 9.348, 7.033], [3.338, 10.154, 11.189], [5.259, 4.156, 5.453], [9.705, 9.705, 12.699], [7.153, 5.522, 15.47], [0.784, 9.699, 12.932], [2.304, 9.259, 10.351], [8.152, 2.91, 11.999], [8.358, 6.497, 8.287], [9.407, 1.896, 11.844], [1.185, 2.358, 16.121], [0.393, 2.458, 12.091], [4.256, 7.725, 7.834], [8.707, 6.45, 9.909], [10.001, 6.135, 12.376], [6.817, 6.023, 8.211], [4.742, 10.144, 10.41], [6.183, 4.245, 15.826], [6.299, 6.734, 14.784], [5.928, 0.305, 9.596], [9.848, 2.943, 8.009], [9.446, 10.3, 8.247], [3.656, 9.52, 12.607], [4.066, 5.213, 5.831], [1.85, 2.464, 11.326], [5.896, 3.523, 7.863], [5.955, 1.586, 5.938], [10.474, 4.151, 5.72], [6.244, 3.152, 6.317], [1.408, 8.662, 8.07], [2.59, 8.597, 5.83], [10.284, 9.016, 6.108], [8.441, 7.936, 7.607], [6.725, 2.977, 11.207], [3.972, 3.397, 14.541], [6.064, 0.06, 6.551], [7.864, 3.404, 6.131], [1.165, 8.214, 6.537], [2.559, 4.74, 5.383], [1.379, 4.453, 7.886], [7.317, 9.99, 9.702], [9.358, 9.392, 11.096], [1.242, 4.994, 6.335], [0.971, 6.608, 6.366], [2.618, 6.704, 9.504], [5.142, 3.006, 15.673], [8.903, 10.332, 9.819], [9.274, 1.325, 10.323], [7.023, 4.2, 10.152], [9.262, 3.897, 6.795], [3.867, 6.323, 8.624], [0.446, 7.404, 10.275], [5.434, 0.229, 8.051], [4.122, 8.143, 6.236], [8.999, 8.817, 13.85], [6.134, 4.733, 8.924], [9.126, 5.378, 7.437], [7.634, 10.082, 6.394], [3.843, 5.244, 7.43], [2.376, 9.25, 14.024], [5.487, 7.575, 21.8], [5.486, 10.298, 21.607], [9.12, 9.084, 15.916], [8.986, 7.574, 21.799], [7.238, 5.088, 23.561], [10.46, 6.604, 17.682], [7.077, 3.505, 19.373], [8.989, 10.298, 21.607], [0.236, 2.647, 23.611], [8.987, 3.795, 23.188], [9.088, 3.654, 19.628], [8.705, 0.002, 19.128], [3.736, 5.089, 23.562], [8.985, 2.324, 21.799], [2.324, 4.074, 15.966], [3.736, 7.897, 23.614], [7.236, 2.647, 23.617], [7.005, 7.18, 18.314], [9.061, 8.124, 17.801], [7.78, 6.147, 16.805], [8.988, 9.044, 23.19], [0.237, 7.896, 23.613], [0.238, 10.339, 23.564], [4.051, 8.227, 14.822], [2.09, 4.451, 19.63], [4.061, 2.859, 16.902], [0.917, 4.82, 14.845], [6.86, 9.389, 15.584], [5.308, 8.023, 17.273], [7.078, 6.195, 19.999], [0.236, 5.089, 23.562], [1.987, 3.794, 23.188], [3.684, 6.92, 17.905], [3.517, 6.059, 19.855], [2.558, 0.216, 15.306], [7.236, 10.337, 23.564], [0.511, 6.799, 19.85], [2.703, 1.105, 11.437], [8.988, 5.048, 21.604], [3.951, 0.959, 19.996], [1.988, 10.297, 21.607], [5.487, 5.049, 21.605], [5.487, 2.324, 21.801], [7.126, 0.832, 20.063], [5.487, 3.795, 23.188], [7.236, 6.46, 22.088], [10.209, 7.214, 15.664], [7.056, 8.997, 19.178], [0.115, 9.814, 19.541], [1.987, 2.323, 21.799], [4.263, 5.761, 13.113], [3.737, 2.648, 23.614], [3.736, 1.208, 22.09], [5.507, 4.535, 19.618], [7.237, 7.896, 23.615], [1.986, 5.048, 21.605], [1.987, 9.044, 23.189], [6.123, 1.733, 15.508], [3.712, 8.662, 19.36], [0.236, 6.459, 22.087], [5.488, 9.045, 23.19], [0.235, 1.208, 22.089], [1.986, 7.575, 21.797], [3.737, 10.338, 23.565], [1.744, 7.773, 17.843], [9.327, 1.887, 18.815], [1.608, 8.614, 19.721], [0.509, 3.471, 20.143], [7.236, 1.209, 22.09], [3.736, 6.46, 22.087], [5.313, 9.999, 19.567], [4.104, 4.066, 12.854], [3.468, 6.605, 14.381], [8.289, 5.024, 14.46], [0.26, 6.312, 14.12], [3.791, 1.685, 18.346], [3.431, 5.89, 16.008], [7.062, 6.128, 12.369], [6.49, 0.363, 16.54], [9.599, 4.853, 18.13], [3.753, 3.377, 19.336], [5.384, 5.74, 18.089], [1.79, 5.049, 17.737], [5.248, 0.545, 17.809], [8.182, 0.237, 17.114], [1.828, 7.226, 13.943], [5.628, 8.167, 15.528], [2.299, 0.825, 17.869], [9.125, 2.88, 15.976], [0.177, 10.327, 16.202]]}, "structure_after_r2SCAN": {"cell_angstrom": [10.5, 10.5, 29.0], "elements": "O Si Si O O O Si O O O O Si O Si Si O Si Si O O O Si Si O O O O O O O O O Si O O O Si Si O O O Si O O O O Si O Si O Si O O O O Si O O Si Si O O Si Si O O Si O Si O O O Hf O O Hf O O Hf O O O Hf Hf Hf O O Hf O O Hf O O Hf O O O Hf O O O O O O Hf Hf O O O O O O O O O O O Hf Hf O O O O O O Hf Hf O O Hf O O Hf Hf Hf O O O O Hf O Hf Hf Hf Al Al O Al Al O Ba Al O O O O O O O Al O Ba O", "tags": "1101111001111010111110111011011110010100000000110000011001111100100100001221221122211221221112221111111221112112122212211121221222112222211112211111111111111111111", "positions_angstrom": [[1.406, 2.423, 9.672], [1.671, 8.005, 9.533], [0.545, 3.571, 8.984], [2.637, 3.59, 11.722], [0.03, 4.622, 10.126], [6.227, 1.724, 10.25], [1.123, 0.43, 16.241], [4.433, 6.752, 5.397], [5.133, 9.379, 5.893], [9.046, 0.614, 12.912], [4.876, 5.518, 9.638], [10.062, 6.066, 10.724], [5.583, 3.44, 12.193], [8.955, 9.348, 7.033], [3.319, 10.086, 11.205], [5.259, 4.156, 5.453], [9.552, 9.559, 12.625], [6.856, 5.061, 15.329], [0.624, 9.501, 12.854], [2.29, 9.21, 10.347], [8.101, 2.81, 11.994], [8.358, 6.497, 8.287], [9.345, 1.794, 11.834], [0.761, 1.971, 15.776], [0.342, 2.326, 12.069], [4.256, 7.725, 7.834], [8.681, 6.444, 9.885], [9.783, 6.028, 12.31], [6.817, 6.023, 8.211], [4.732, 10.114, 10.438], [5.896, 3.784, 15.694], [5.996, 6.317, 14.761], [5.9, 0.283, 9.596], [9.848, 2.943, 8.009], [9.446, 10.3, 8.247], [3.603, 9.393, 12.608], [4.066, 5.213, 5.831], [1.775, 2.355, 11.264], [5.896, 3.523, 7.863], [5.955, 1.586, 5.938], [10.474, 4.151, 5.72], [6.244, 3.152, 6.317], [1.408, 8.662, 8.07], [2.59, 8.597, 5.83], [10.284, 9.016, 6.108], [8.441, 7.936, 7.607], [6.697, 2.946, 11.185], [3.729, 3.062, 14.306], [6.064, 0.06, 6.551], [7.864, 3.404, 6.131], [1.165, 8.214, 6.537], [2.559, 4.74, 5.383], [1.379, 4.453, 7.886], [7.27, 9.941, 9.662], [9.277, 9.302, 11.013], [1.242, 4.994, 6.335], [0.971, 6.608, 6.366], [2.596, 6.677, 9.476], [4.822, 2.584, 15.468], [8.85, 10.287, 9.784], [9.209, 1.266, 10.308], [7.018, 4.184, 10.153], [9.262, 3.897, 6.795], [3.867, 6.323, 8.624], [0.438, 7.347, 10.301], [5.434, 0.229, 8.051], [4.122, 8.143, 6.236], [8.739, 8.627, 13.66], [6.134, 4.733, 8.924], [9.126, 5.378, 7.437], [7.634, 10.082, 6.394], [3.843, 5.244, 7.43], [2.207, 8.978, 13.894], [5.023, 6.848, 21.523], [5.022, 9.571, 21.329], [8.764, 8.677, 15.749], [8.522, 6.847, 21.521], [6.774, 4.361, 23.284], [9.978, 5.999, 17.467], [6.621, 2.852, 18.933], [8.525, 9.571, 21.33], [-0.228, 1.921, 23.334], [8.522, 3.068, 22.911], [8.653, 2.984, 19.374], [8.293, -0.698, 18.95], [3.272, 4.362, 23.284], [8.52, 1.597, 21.521], [1.97, 3.644, 15.685], [3.272, 7.17, 23.336], [6.772, 1.92, 23.339], [6.625, 6.599, 18.159], [8.656, 7.669, 17.624], [7.548, 5.613, 16.682], [8.524, 8.318, 22.913], [-0.227, 7.17, 23.336], [-0.227, 9.612, 23.286], [3.72, 7.867, 14.807], [1.622, 3.833, 19.32], [3.716, 2.395, 16.658], [0.692, 4.507, 14.532], [6.491, 8.963, 15.311], [4.99, 7.599, 17.204], [6.691, 5.46, 19.743], [-0.229, 4.362, 23.284], [1.523, 3.068, 22.91], [3.283, 6.44, 17.737], [3.026, 5.46, 19.592], [2.254, -0.134, 15.228], [6.772, 9.61, 23.286], [0.01, 6.132, 19.579], [2.658, 1.024, 11.448], [8.524, 4.321, 21.326], [3.538, 0.324, 19.714], [1.523, 9.57, 21.329], [5.023, 4.322, 21.328], [5.023, 1.597, 21.524], [6.648, 0.193, 19.773], [5.023, 3.068, 22.911], [6.772, 5.733, 21.81], [9.818, 6.812, 15.463], [6.674, 8.311, 19.161], [-0.274, 9.206, 19.36], [1.523, 1.596, 21.521], [4.037, 5.598, 13.014], [3.273, 1.921, 23.337], [3.272, 0.481, 21.812], [5.112, 3.913, 19.309], [6.773, 7.169, 23.338], [1.522, 4.321, 21.328], [1.523, 8.317, 22.912], [5.796, 1.303, 15.28], [3.244, 8.086, 19.126], [-0.228, 5.732, 21.81], [5.023, 8.318, 22.913], [-0.229, 0.482, 21.811], [1.522, 6.848, 21.52], [3.272, 9.612, 23.287], [1.285, 7.156, 17.642], [8.924, 1.195, 18.676], [1.166, 7.96, 19.53], [0.069, 2.86, 19.883], [6.772, 0.482, 21.812], [3.272, 5.733, 21.81], [4.917, 9.415, 19.249], [3.99, 3.915, 12.724], [3.121, 6.282, 14.279], [7.936, 4.626, 14.251], [0.035, 6.048, 13.974], [3.398, 1.174, 18.109], [3.071, 5.469, 15.84], [6.903, 6.187, 12.33], [6.104, -0.089, 16.295], [9.208, 4.164, 17.867], [3.327, 2.794, 19.097], [4.978, 5.249, 17.873], [1.318, 4.466, 17.438], [4.815, 0.018, 17.512], [7.748, -0.31, 16.949], [1.552, 6.989, 13.805], [5.299, 7.739, 15.46], [1.795, 0.553, 17.692], [8.674, 2.347, 15.718], [-0.219, 9.961, 16.008]]}, "run_times": ["melt and quench of 2 cells with the learned potential PET-MAD, 64 runs (163 atoms): 2,420 to 5,878 s each on 4 vCPUs (AMD EPYC, Intel Xeon).", "r²SCAN relaxation, 127 runs (163 atoms): 106 to 1,000 s each on 16 vCPUs (AMD EPYC, Intel Xeon).", "HSE06 single point, 4 runs (163 atoms): 404 to 1,352 s each on 16 vCPUs (AMD EPYC, Intel Xeon)."]}